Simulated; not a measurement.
{"formula": "SrAuZn11", "space_group": "C2/m", "property": "Mössbauer parameters", "of": {"nucleus": "197Au"}, "method": {"name": "r²SCAN", "program": "dft", "known_error": "Those of linear gold(I) were 11 to 38% too small, and those of square-planar gold(III) up to 1.9 mm/s off, most of all where the measured one is near zero."}, "notes": ["Spin–orbit coupling is left out, which can move the gradients at and beside Au. In our tests it moved some heavy elements' by next to nothing, and Bi's in Bi₂Se₃ by over half.", "The line was fitted to shifts from −1.47 to +2.45 mm/s, so one outside that range may be further off."], "structure": {"cell": {"a": 5.18, "b": 12.885, "c": 6.846, "beta": 112.26}, "sites": [["Sr", "2a", 0, 0, 0], ["Au", "2c", 0, 0, 0.5], ["Zn", "2d", 0, 0.5, 0.5], ["Zn", "4e", 0.25, 0.25, 0], ["Zn", "8j", 0.1103, 0.3822, 0.2273], ["Zn", "8j", 0.1896, 0.1796, 0.3569]], "relaxed_in": "r²SCAN", "starting_structure": "a calculated one from the Alexandria database"}, "values": {"sites": {"Au": {"isomer_shift_mm_per_s": null, "quadrupole_splitting_mm_per_s": -0.26, "Vzz_1e21_V_per_m2": -2.44, "asymmetry": 0.18, "Vzz_axis": "at 22° to its shortest bond (to Zn)"}}}, "ground_state": {"method": "r²SCAN", "program": "dft", "energy_above_hull_meV_per_atom": 86, "magnetic_order": "none"}, "notes_on_the_results": {"notes": ["The parameters are for atoms at rest. Velocities are for the γ ray of 77.3 keV. The splitting has the sign of eQVzz, for the ground level's tabulated quadrupole moment Q of +547 mb (Stone, IAEA, INDC(NDS)-0833, 2021).", "At Au the isomer shift comes out as +2.95 mm/s.", "By Löwdin's projections in the DFT code, Au's d orbitals hold 9.74 electrons, and dxy + dx²−y² − (dxz + dyz)/2 − dz² is +0.02, with z along the axis of Vzz. These counts move charge from anions to cations, so they compare only between sites with like neighbours, and to about 0.03 electron. A positive imbalance makes Vzz more positive, but uneven p orbitals, which aren't counted, often outweigh it.", "The isomer shift is against a source in Pt, from the density at the nucleus by a straight line that is fitted to the measured shifts of 12 sites. It misses those by nearly a fifth of their range, so the shift isn't given as a value."]}, "run_times": {"this_property": ["r²SCAN single point with electric field gradients (13 atoms, 900 k-points): 1.8 min on 4 vCPUs (Intel Xeon).", "r²SCAN single point with electric field gradients on a coarser k-mesh as a check (13 atoms, 450 k-points): 84 s on 4 vCPUs (Intel Xeon).", "r²SCAN single point (13 atoms, 450 k-points): 16 s on 16 vCPUs (AMD EPYC).", "Together these used 17 vCPU-minutes."]}}